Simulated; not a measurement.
{"formula": "C12H13Cl3O", "space_group": "P2_1", "property": "orbital make-up of the electronic states", "method": {"name": "r²SCAN+rVV10, with Löwdin's projections of the states", "program": "our DFT code", "known_error": "In our tests on 61 crystals, our DFT code and VASP agreed within 0.05 eV on a centre and 1 point on a share nine times in ten, but another choice of orbitals often changes a share by 10 to 60% of itself, and typically moves a centre by 0.1 eV, or by 0.3 for an early metal's d and 0.7 for a metal's p."}, "notes": ["Our DFT code projects the states on free atoms' orbitals, made orthogonal by Löwdin's method, and our own script averages over energy, so counts and shares are approximate.", "A shell's centre is the mean energy of the middle 80% of its filled states, over all its element's atoms, and its marks are the means around their 10% and 90% points. Its count includes its share of the bonds, so a formally empty shell has one too.", "What a shell has below the lowest energy that is counted, as in the 2s bands of N, O and F, is left out, so its count can be short.", "Energies are from the valence-band top, and states are counted down to −12 eV. A shell may have gaps between its marks, so its centre is a mean and needn't be a level. Weight in a distant band can pull a mark far out, and the centre too.", "The shares of the highest filled and the lowest empty state are means over any states that are degenerate with them. Those within 0.3 eV can differ, since a flatter band nearby can outweigh that state.", "The rest of the states lies in shells that aren't named, such as most elements' outer s, or in no orbital, as between the atoms.", "The remaining notes are on the crystal's structure and ground state.", "In a crystal of molecules, the gap in r²SCAN+rVV10 was typically 35 to 45% narrower than by G₀W₀ in our tests."], "structure": {"cell": {"a": 9.88, "b": 6.217, "c": 10.765, "beta": 112.51}, "sites": [["C", "2a", 0.0092, 0, 0.3164], ["C", "2a", 0.1213, 0.8361, 0.3132], ["C", "2a", 0.1508, 0.4341, 0.7448], ["C", "2a", 0.2485, 0.5929, 0.7073], ["C", "2a", 0.2779, 0.9145, 0.3809], ["C", "2a", 0.2924, 0.1217, 0.0615], ["C", "2a", 0.3624, 0.2857, 0.1513], ["C", "2a", 0.3722, 0.9484, 0.0441], ["C", "2a", 0.3907, 0.7389, 0.3981], ["C", "2a", 0.4071, 0.5987, 0.7906], ["C", "2a", 0.4777, 0.4375, 0.8838], ["C", "2a", 0.4885, 0.773, 0.7737], ["H", "2a", 0.0364, 0.0459, 0.421], ["H", "2a", 0.1053, 0.6911, 0.3631], ["H", "2a", 0.1871, 0.4113, 0.8532], ["H", "2a", 0.1751, 0.1277, 0.0059], ["H", "2a", 0.2962, 0.0503, 0.325], ["H", "2a", 0.2877, 0.9747, 0.4795], ["H", "2a", 0.299, 0.4205, 0.1637], ["H", "2a", 0.3166, 0.8209, 0.9749], ["H", "2a", 0.3669, 0.5973, 0.4465], ["H", "2a", 0.3921, 0.6909, 0.3011], ["H", "2a", 0.4175, 0.3002, 0.8976], ["H", "2a", 0.4323, 0.8977, 0.7023], ["H", "2a", 0.5005, 0.7951, 0.4605], ["O", "2a", 0.1934, 0.708, 0.6093], ["Cl", "2a", 0.0215, 0.245, 0.2308], ["Cl", "2a", 0.0842, 0.7512, 0.1415], ["Cl", "2a", 0.1766, 0.1777, 0.6776]], "relaxed_in": "r²SCAN+rVV10", "starting_structure": "a measured one from the Crystallography Open Database"}, "values": {"filled_shells": {"C 2p": {"electrons_per_atom": 2.8, "centre_eV": -4.26, "lower_mark_eV": -8.7, "upper_mark_eV": -0.8}, "H 1s": {"electrons_per_atom": 0.7, "centre_eV": -4.73, "lower_mark_eV": -9.4, "upper_mark_eV": -1.9}, "O 2p": {"electrons_per_atom": 4.6, "centre_eV": -2.96, "lower_mark_eV": -6.4, "upper_mark_eV": 0.0}, "Cl 3p": {"electrons_per_atom": 5.1, "centre_eV": -1.96, "lower_mark_eV": -5.3, "upper_mark_eV": -0.8}}, "shares_within_0.3_eV_of_the_valence_band_top_percent": {"C 2p": 56, "O 2p": 30, "Cl 3p": 11, "H 1s": 1, "the rest": 2}, "shares_within_0.3_eV_of_the_conduction_band_bottom_percent": {"C 2p": 67, "O 2p": 20, "Cl 3p": 7, "H 1s": 1, "the rest": 5}, "shares_of_the_highest_filled_state_percent": {"C 2p": 44, "O 2p": 41, "Cl 3p": 12, "H 1s": 1, "the rest": 3}, "shares_of_the_lowest_empty_state_percent": {"C 2p": 65, "O 2p": 20, "Cl 3p": 8, "H 1s": 1, "the rest": 5}}, "ground_state": {"method": "r²SCAN+rVV10", "program": "our DFT code", "energy_above_hull_meV_per_atom": 159, "magnetic_order": "none"}, "notes_on_the_results": {"notes": ["The remaining notes are on the crystal's structure and ground state.", "Its volume ends 8% smaller than in the measured structure from which it began. The calculation leaves out thermal and zero-point expansion."]}, "run_times": {"this_property": ["Our DFT code, r²SCAN+rVV10 single point with density of states (58 atoms, 36 k-points, 324-point k-mesh for the density of states): 2.1 min on 16 vCPUs (AMD EPYC)."]}}